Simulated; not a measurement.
{"formula": "CaAgScS3", "space_group": "P2_1/m", "property": "phonon spectrum", "method": {"name": "harmonic phonons by finite displacements in r²SCAN", "program": "The DFT code for the forces and phonopy 4.13 for the interpolation, with our own scripts for the force constants and sums", "known_error": "In our tests of r²SCAN on insulators without moments, the highest optical frequency at Γ, without any longitudinal shift, was typically 1.3% from the measured one (91 crystals) and the entropy at 298 K 1.2% (62), with nine in ten within about 6 and 4%, but one soft polar mode was 30% too low."}, "notes": ["The force constants are from frozen waves at 8 distinct wavevectors, on a superlattice that is at least 7 Å across.", "The LO–TO splitting is from Born charges and ε∞ found by perturbation theory with r²SCAN.", "The optical frequencies at Γ are without the shift of the longitudinal modes.", "On a superlattice under 10 Å across the displacements may be off by 5% or more, since it has few of the long waves on which they rest.", "The sums over the modes are given whether or not the crystal survives to each temperature, and leave out anharmonicity and thermal expansion.", "An instability between the calculated wavevectors could be missed, as could a weak one to a uniform strain.", "The Debye temperature is that of a Debye spectrum with the same mean frequency, and can lie far from the usual one, which rests on the sound waves.", "The dispersion's lines are in the reciprocal axes of the conventional cell, and run from Γ up to the wave that doubles the primitive cell. A point with * is interpolated, which is least sure for the lowest branches, and can make a real mode imaginary. At ζ = 0 the longitudinal modes have their shift for that direction. On a superlattice under 10 Å across, a low mode with * can be off by half or more, as one was in our test of HfVGe.", "Wavevectors q are in the reciprocal axes of the conventional cell.", "The remaining notes are on the crystal's structure and ground state.", "r²SCAN puts Cu's and Ag's filled d levels too high, so such a compound's gap is typically 0.6 to 1.1 eV too narrow, and can close."], "values": {"has_imaginary_modes": false, "highest_frequency_cm-1": 349, "optical_frequencies_at_gamma_cm-1": [45, 58, 75, 85, 100, 100, 110, 122, 132, 136, 137, 143, 162, 165, 172, 186, 192, 197, 204, 209, 222, 226, 228, 247, 250, 252, 254, 282, 283, 298, 306, 315, 316], "highest_longitudinal_frequency_at_gamma_cm-1": 349, "frequencies_at_zone_boundary_cm-1": {"q = (0, 1/2, 0)": [17, 17, 70, 70, 92, 92, 118, 118, 136, 136, 148, 148, 159, 159, 165, 165, 178, 178, 196, 196, 224, 224, 233, 233, 240, 240, 254, 254, 265, 265, 295, 295, 304, 304, 314, 314], "q = (0, 1/2, 1/2)": [22, 22, 68, 68, 90, 90, 115, 115, 134, 134, 143, 143, 161, 161, 164, 164, 177, 177, 197, 197, 224, 224, 237, 237, 245, 245, 251, 251, 267, 267, 291, 291, 304, 304, 316, 316], "q = (1/2, 1/2, 1/2)": [28, 28, 65, 65, 94, 94, 117, 117, 130, 130, 153, 153, 158, 158, 163, 163, 193, 193, 209, 209, 223, 223, 230, 230, 239, 239, 254, 254, 268, 268, 287, 287, 295, 295, 309, 309], "q = (1/2, 0, 1/2)": [30, 41, 44, 49, 87, 91, 94, 98, 113, 113, 116, 122, 127, 148, 149, 161, 164, 186, 191, 191, 196, 201, 223, 230, 238, 238, 242, 242, 245, 254, 270, 279, 313, 318, 329, 349], "q = (1/2, 1/2, 0)": [32, 32, 66, 66, 92, 92, 114, 114, 135, 135, 146, 146, 161, 161, 167, 167, 193, 193, 207, 207, 224, 224, 226, 226, 242, 242, 250, 250, 268, 268, 288, 288, 295, 295, 309, 309], "q = (0, 0, 1/2)": [35, 45, 53, 57, 59, 63, 69, 97, 106, 109, 130, 134, 136, 137, 143, 166, 175, 182, 186, 189, 191, 209, 222, 225, 230, 235, 240, 253, 259, 262, 285, 292, 302, 305, 318, 348], "q = (1/2, 0, 0)": [44, 47, 53, 63, 70, 79, 95, 109, 111, 112, 120, 124, 130, 137, 145, 160, 174, 181, 190, 192, 201, 207, 222, 224, 226, 240, 245, 247, 249, 251, 272, 276, 303, 323, 332, 345]}, "dispersion_cm-1": {"(ζ, 0, 0)": {"ζ = 0": [0, 0, 0, 46, 58, 75, 85, 100, 100, 110, 122, 136, 137, 143, 143, 162, 172, 183, 185, 192, 204, 209, 223, 226, 228, 236, 250, 252, 254, 254, 282, 283, 306, 314, 316, 342], "ζ = 1/4*": [31, 34, 41, 59, 70, 74, 85, 102, 105, 110, 119, 127, 133, 140, 150, 162, 171, 179, 188, 192, 204, 213, 223, 224, 226, 232, 246, 251, 251, 258, 272, 281, 305, 320, 323, 344], "ζ = 1/2": [44, 47, 53, 63, 70, 79, 95, 109, 111, 112, 120, 124, 130, 137, 145, 160, 174, 181, 190, 192, 201, 207, 222, 224, 226, 240, 245, 247, 249, 251, 272, 276, 303, 323, 332, 345]}, "(0, ζ, 0)": {"ζ = 0": [0, 0, 0, 45, 58, 76, 85, 100, 100, 110, 122, 132, 137, 137, 143, 162, 165, 172, 192, 197, 197, 204, 209, 225, 228, 247, 250, 252, 254, 282, 283, 298, 306, 315, 316, 342], "ζ = 1/4*": [37, 41, 58, 64, 72, 90, 99, 108, 123, 134, 139, 145, 154, 155, 159, 164, 170, 179, 187, 199, 206, 217, 223, 228, 242, 244, 249, 257, 267, 268, 280, 292, 293, 301, 307, 340], "ζ = 1/2": [17, 17, 70, 70, 92, 92, 118, 118, 136, 136, 148, 148, 159, 159, 165, 165, 178, 178, 196, 196, 224, 224, 233, 233, 240, 240, 254, 254, 265, 265, 295, 295, 304, 304, 314, 314]}, "(0, 0, ζ)": {"ζ = 0": [0, 0, 0, 53, 58, 75, 85, 100, 100, 110, 122, 135, 136, 137, 143, 162, 172, 185, 187, 192, 204, 209, 223, 226, 228, 244, 250, 252, 254, 257, 282, 289, 304, 306, 316, 349], "ζ = 1/4*": [23, 28, 41, 51, 59, 71, 73, 99, 109, 111, 119, 134, 136, 137, 148, 164, 171, 182, 186, 192, 200, 209, 222, 225, 229, 238, 244, 253, 255, 262, 282, 291, 302, 306, 317, 349], "ζ = 1/2": [35, 45, 53, 57, 59, 63, 69, 97, 106, 109, 130, 134, 136, 137, 143, 166, 175, 182, 186, 189, 191, 209, 222, 225, 230, 235, 240, 253, 259, 262, 285, 292, 302, 305, 318, 348]}}, "density_of_states": {"bin_width_cm-1": 20, "percent_of_modes": [1, 4, 3, 5, 5, 6, 8, 8, 8, 6, 6, 9, 11, 5, 6, 7, 2, 0]}, "mean_frequency_cm-1": 185, "mean_frequency_by_element_cm-1": {"Ag": 97, "Ca": 148, "Sc": 197, "S": 223}, "debye_temperature_of_the_mean_frequency_K": 355, "widest_gap_cm-1": 0, "zero_point_energy_meV_per_atom": 34.4, "vibrational_free_energy_meV_per_atom": {"50 K": 34, "100 K": 30, "200 K": 12, "298 K": -17, "600 K": -147, "1000 K": -379}, "vibrational_entropy_J_per_K_mol_atoms": {"50 K": 3.9, "100 K": 11.0, "200 K": 23.5, "298 K": 32.4, "600 K": 49.1, "1000 K": 61.7}, "isochoric_heat_capacity_J_per_K_mol_atoms": {"50 K": 6.3, "100 K": 14.4, "200 K": 21.2, "298 K": 23.1, "600 K": 24.5, "1000 K": 24.8}, "isochoric_specific_heat_at_298_K_J_per_g_K": 0.479, "mean_on_site_force_constant_N_per_m": {"Ag": 91, "Ca": 58, "Sc": 118, "S": 103}, "rms_displacement_along_one_axis_at_298_K_Å": {"Ag": 0.212, "Ca": 0.118, "Sc": 0.103, "S": 0.118}, "rms_displacement_along_one_axis_at_0_K_Å": {"Ag": 0.054, "Ca": 0.057, "Sc": 0.049, "S": 0.054}, "rms_displacement_by_axis_at_298_K_Å": {"Ag": {"a": 0.256, "b": 0.23, "c": 0.123}, "Ca": {"a": 0.115, "b": 0.097, "c": 0.127}, "Sc": {"a": 0.096, "b": 0.09, "c": 0.119}, "S": {"a": 0.133, "b": 0.098, "c": 0.128}}}, "structure": {"cell": {"a": 7.275, "b": 3.821, "c": 9.247, "beta": 106.5}, "sites": [["Ag", "2e", 0.112, 0.25, 0.0909], ["Ca", "2e", 0.26, 0.25, 0.7899], ["Sc", "2e", 0.6886, 0.25, 0.6536], ["S", "2e", 0.0659, 0.25, 0.3445], ["S", "2e", 0.567, 0.25, 0.3654], ["S", "2e", 0.6905, 0.25, 0.9583]], "relaxed_in": "r²SCAN", "starting_structure": "a calculated one from the Open Quantum Materials Database"}, "ground_state": {"method": "r²SCAN", "program": "dft", "energy_above_hull_meV_per_atom": 80, "magnetic_order": "none"}, "notes_on_the_results": {"notes": ["The zone's boundary is listed only where a wave doubles the cell. The softest mode there has 89% of its kinetic energy on Ag. Ag moves furthest.", "The spectrum has no gap wider than 6 cm⁻¹."]}, "run_times": {"this_property": ["r²SCAN single point, 97 runs: from 12 s (12 atoms, 240 k-points) to 2.0 min (24 atoms, 120 k-points) on 16 vCPUs, summing to 63 min.", "r²SCAN DFPT permittivity and Born charges with their ground state (12 atoms, 96 k-points, further k-points of its own for the field's response): 67 s on 16 vCPUs (AMD EPYC).", "phonopy, phonon spectrum and thermal properties from given force constants (12 atoms): 9 s on 4 vCPUs (Intel Xeon).", "phonopy, phonon density of states from given force constants (12 atoms): 4 s on 4 vCPUs (Intel Xeon).", "phonopy, phonon dispersion from given force constants (12 atoms): 1 s on 4 vCPUs (Intel Xeon).", "Together these used 17 vCPU-hours."]}}